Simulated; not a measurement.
{"formula": "C13H18N2O4S", "space_group": "P-1", "property": "effective masses", "method": {"name": "r²SCAN+rVV10 without spin–orbit coupling or phonons, as the bare bands' conductivity masses, averaged over each edge's carriers at 300 K", "program": "The DFT code and BoltzTraP2 26.3.1"}, "notes": ["A carrier's mass is the harmonic mean over directions.", "The distance to the next band is the least at one k-point, among the states within 0.1 eV of the edge.", "A density-of-states mass gives the effective density of states at 300 K, and can lie under the conductivity mass where a band isn't parabolic.", "Values are capped at 50 mₑ. A heavier mass is only rough, and the interpolation's noise can make it far too light.", "Coordinates of k are in the reciprocal axes of the conventional cell.", "The remaining notes are on the crystal's structure and ground state.", "In a crystal of molecules, the gap in r²SCAN+rVV10 was typically 35 to 45% narrower than by G₀W₀ in our tests."], "caution": "Some of these results are doubtful; see the notes after them.", "values": {"electron_mass_mₑ": 20, "electron_masses_by_direction_mₑ": {"at 4° from c": 10, "at 10° from a": 34, "at 9° from the normal to the ac plane": "over 50"}, "electron_density_of_states_mass_mₑ": 11, "effective_density_of_conduction_states_at_300_K_per_cm3": 9.3e+20, "conduction_bottom_at": "near k = (0.01, 0.22, −0.04)", "distance_to_the_next_conduction_band_eV": 0.0, "hole_mass_mₑ": 20, "hole_masses_by_direction_mₑ": {"at 2° from the normal to the ac plane": 9.0, "at 2° from a": 31, "at 2° from the normal to the ab plane": "over 50"}, "hole_density_of_states_mass_mₑ": 14, "effective_density_of_valence_states_at_300_K_per_cm3": 1.3e+21, "valence_top_at": "zone-boundary point k = (0, 0, 0.5)", "distance_to_the_next_valence_band_eV": 0.0}, "structure": {"cell": {"a": 7.837, "b": 8.892, "c": 10.092, "alpha": 87.37, "beta": 80.49, "gamma": 75.45}, "sites": [["C", "2i", 0.0445, 0.3277, 0.3674], ["C", "2i", 0.0665, 0.2671, 0.1254], ["C", "2i", 0.0823, 0.5267, 0.1867], ["C", "2i", 0.0972, 0.7705, 0.256], ["C", "2i", 0.1418, 0.8633, 0.3589], ["C", "2i", 0.1326, 0.3563, 0.225], ["C", "2i", 0.2913, 0.9113, 0.9262], ["C", "2i", 0.3365, 0.2993, 0.206], ["C", "2i", 0.3629, 0.1852, 0.6074], ["C", "2i", 0.3741, 0.3388, 0.5892], ["C", "2i", 0.3941, 0.1185, 0.7304], ["C", "2i", 0.412, 0.4151, 0.6934], ["C", "2i", 0.439, 0.3355, 0.8135], ["H", "2i", 0.0614, 0.4341, 0.8133], ["H", "2i", 0.0775, 0.6873, 0.8699], ["H", "2i", 0.0169, 0.9424, 0.4037], ["H", "2i", 0.1005, 0.6366, 0.6265], ["H", "2i", 0.0823, 0.3922, 0.4423], ["H", "2i", 0.0808, 0.2045, 0.3916], ["H", "2i", 0.0909, 0.1441, 0.1519], ["H", "2i", 0.1312, 0.278, 0.0223], ["H", "2i", 0.1522, 0.5471, 0.0874], ["H", "2i", 0.162, 0.9945, 0.9323], ["H", "2i", 0.2049, 0.7926, 0.4366], ["H", "2i", 0.2272, 0.9357, 0.3088], ["H", "2i", 0.2771, 0.7935, 0.944], ["H", "2i", 0.3331, 0.1209, 0.5292], ["H", "2i", 0.3526, 0.3975, 0.4945], ["H", "2i", 0.3742, 0.9394, 0.9933], ["H", "2i", 0.42, 0.5351, 0.6845], ["H", "2i", 0.4683, 0.3919, 0.897], ["O", "2i", 0.0349, 0.8265, 0.1572], ["O", "2i", 0.1292, 0.618, 0.2837], ["O", "2i", 0.2978, 0.8682, 0.6668], ["O", "2i", 0.433, 0.3766, 0.1429], ["N", "2i", 0.3951, 0.1553, 0.261], ["N", "2i", 0.4311, 0.1876, 0.8318], ["S", "2i", 0.3979, 0.9177, 0.7581]], "relaxed_in": "r²SCAN+rVV10", "starting_structure": "a measured one from the Crystallography Open Database"}, "ground_state": {"method": "r²SCAN+rVV10", "program": "dft", "energy_above_hull_meV_per_atom": 219, "magnetic_order": "none"}, "notes_on_the_results": {"notes": ["Electrons, whose edge lies at a point near k = (0.01, 0.22, −0.04): 9.96 mₑ at 4° from c, 33.6 at 10° from a and 54 at 9° from the normal to the ac plane, with a harmonic mean of 20.2. Their density-of-states mass, with all bands and valleys, is 11.1 mₑ. At the edge's own wavevector, the next band lies 0.13 eV higher. Among the states within 0.1 eV of the edge, that vertical distance falls to zero.", "Holes, whose edge lies at the zone-boundary point k = (0, 0, 0.5): 8.99 mₑ at 2° from the normal to the ac plane, 31.3 at 2° from a and 250 at 2° from the normal to the ab plane, with a harmonic mean of 20.4. Their density-of-states mass, with all bands and valleys, is 13.9 mₑ. At the edge's own wavevector, the next band lies 0.01 eV lower. Among the states within 0.1 eV of the edge, that vertical distance falls to zero.", "HSE06 puts the conduction bottom at zone-boundary point k = (0, 0.5, 0), so the electrons' masses may differ from these.", "The remaining notes are on the crystal's structure and ground state.", "Its volume ends 8% smaller than in the measured structure from which it began. The calculation leaves out thermal and zero-point expansion."], "on_the_method": {"known_error": "We have no test on crystals of molecules or on bands as narrow as its electrons' and holes', whose masses depend strongly on the functional, and whose real carriers often hop as small polarons."}}, "run_times": {"this_property": ["r²SCAN+rVV10 single point with band energies, 5 runs (76 atoms, 18 k-points): from 5 s (bands at 1 k-point) to 2.1 min (bands at 320 k-points) on 16 vCPUs, summing to 6.0 min.", "BoltzTraP2, band interpolation and Boltzmann transport (76 atoms, 6 bands, 202 irreducible k-points): 3 s on 4 vCPUs (AMD EPYC).", "Together these used 96 vCPU-minutes."]}}